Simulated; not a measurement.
{"material": "amorphous Si₈₂P₁₈ oxide", "family": "silicate glasses and oxynitrides", "design": {"base": "Si", "second": "P", "second_percent": 18, "third": null, "third_percent": 0, "fourth": null, "fourth_percent": 0, "nitrogen": 0}, "nominal_atomic_percent": {"O": 67.64, "P": 5.83, "Si": 26.54}, "method": "One cell of this glass, which learned potentials quenched from the melt and DFT then relaxed. One cell's values scatter about the glass's. Springs kept the hot anions from pairing. So fast a quench leaves more disorder than a real glass has, and the composition may really crystallise or unmix. VASP then calculated the cells in r²SCAN+rVV10 at one k-point, without spin. A cell counts as relaxed if no force is over 0.15 eV/Å. A learned potential proposes how the ions follow a strain or a field, and directions in which it slides are pinned. That can leave one cell's modulus a fifth too high. The moduli are Voigt's averages, an upper bound. Neighbours are counted within 1.32 times the cation's usual distance to its three nearest anions, and their means are over the cations. The mean bond length averages each kind of bond's median. The formation energy is from the elements' crystals and molecules, whose runs had their own cutoff and k-meshes, with no correction. The electrons' responses are plain r²SCAN's. The spectrum is of independent electrons on a finer mesh, with the empty bands raised by HSE06's shift. Tauc's line is fitted where α is 30,000 to 200,000 per cm, and no gap is given where it ends well below the cells' lowest transitions. The index is at 633 nm, from ε∞ in a finite field, with that spectrum's dispersion.", "check_against_measurements": {"summary": "Against measurements on dense films and bulk glasses of oxides and oxynitrides, this method's mean error, and its root-mean-square error in a change, were: density 1% low and 5% (45 cases); Young's modulus 18% low and 21% (29 cases); index 1% high and 3% (34 cases); dielectric constant κ 3% low and 37% (76 cases); Tauc gap 13% low and 23% (31 cases, and 1 with no value). Over amorphous materials of all sorts, they were 1% high and 2% for 50 bond lengths, and 1% high and 13% for 53 coordination numbers. No formation energy or thermal conductivity was compared.", "properties": {"density": {"bar": "met", "least_change_taken_as_resolved": "12%"}, "Young's modulus": {"bar": "missed, with an error in a change of 21% (23% among films), against a bar of 11% and 64% for predicting no change", "least_change_taken_as_resolved": "26%"}, "refractive index": {"bar": "missed, with an error in a change of 4.1% among films, against a bar of 3.5% and 19% for predicting no change", "least_change_taken_as_resolved": "7%"}, "dielectric constant κ": {"bar": "missed, with an error in a change of 37% (45% among films), against a bar of 15% and 90% for predicting no change", "least_change_taken_as_resolved": "57%"}, "Tauc gap": {"bar": "missed, with an error in a change of 23%, against a bar of 9% and 39% for predicting no change", "least_change_taken_as_resolved": "26%"}, "mean bond length": {"bar": "missed, with an error in a change of 2.7% among films, against a bar of 2% and 22% for predicting no change", "least_change_taken_as_resolved": "4%"}, "mean coordination number": {"bar": "missed, with an error in a change of 13% (15% among films), against a bar of 10% and 69% for predicting no change", "least_change_taken_as_resolved": "17%"}}}, "atoms_in_the_cell": {"O": 69, "P": 6, "Si": 27}, "density_g_per_cm3": 2.214, "youngs_modulus_gpa": 57.01, "mean_coordination": 4.061, "mean_bond_length_angstrom": 1.607, "formation_energy_ev_per_atom": -2.799, "static_dielectric_constant": 3.886, "refractive_index": 1.461, "tauc_gap_ev": 7.807, "bulk_modulus_gpa": 31.854, "shear_modulus_gpa": 23.72, "electronic_dielectric_constant": 2.113, "hse06_gap_between_levels_at_gamma_ev": 6.229, "failures": [], "structure_from_the_learned_potential": {"cubic_cell_side_angstrom": 11.544, "positions_angstrom": {"O": [[4.539, 0.253, 4.44], [7.846, 4.23, 2.487], [11.073, 10.546, 4.313], [0.324, 11.483, 6.7], [0.286, 3.677, 10.211], [0.172, 7.723, 9.838], [4.84, 2.23, 9.327], [4.819, 9.655, 11.057], [2.945, 2.199, 5.229], [9.193, 8.205, 9.765], [2.9, 4.678, 3.94], [3.267, 0.028, 10.37], [4.109, 7.048, 3.673], [1.913, 7.596, 7.912], [9.965, 3.287, 3.649], [10.028, 5.763, 9.009], [9.647, 0.8, 7.727], [0.893, 3.22, 3.982], [8.37, 3.767, 6.812], [5.402, 4.971, 1.591], [4.764, 0.321, 1.919], [7.933, 9.631, 8.16], [8.064, 0.753, 9.764], [6.066, 7.412, 1.859], [8.489, 6.202, 4.463], [7.457, 5.06, 8.898], [11.39, 1.209, 3.167], [5.744, 2.634, 2.715], [10.022, 3.915, 0.985], [10.321, 8.999, 7.57], [10.816, 2.004, 5.521], [0.934, 5.118, 0.607], [4.213, 5.567, 5.948], [1.984, 11.336, 4.746], [10.418, 5.669, 2.483], [5.822, 3.522, 6.387], [3.599, 8.29, 1.406], [10.381, 10.772, 1.869], [0.22, 2.329, 7.938], [5.89, 9.925, 6.54], [5.055, 9.482, 3.215], [7.491, 1.738, 5.341], [10.239, 6.462, 11.523], [6.841, 11.338, 3.526], [1.909, 5.762, 9.754], [7.063, 2.892, 10.368], [5.91, 4.821, 4.135], [4.924, 6.981, 11.174], [3.671, 0.01, 6.785], [4.637, 2.407, 0.375], [9.557, 3.463, 8.829], [6.649, 6.139, 6.263], [7.903, 8.181, 5.928], [10.513, 1.362, 9.993], [4.438, 10.001, 8.711], [3.122, 2.384, 2.605], [1.006, 9.089, 5.872], [2.757, 3.532, 10.721], [5.844, 0.091, 9.987], [9.2, 0.531, 3.767], [9.829, 10.575, 9.513], [3.546, 8.927, 6.415], [7.172, 5.593, 11.418], [2.696, 8.194, 10.398], [8.981, 6.164, 6.978], [8.192, 10.755, 5.749], [2.122, 6.877, 5.358], [5.128, 4.557, 10.311], [6.855, 1.682, 7.87]], "P": [[9.431, 0.521, 9.28], [11.139, 2.444, 4.087], [8.086, 6.607, 5.807], [9.385, 9.27, 8.652], [10.452, 11.396, 3.167], [4.498, 10.851, 10.065]], "Si": [[4.723, 8.045, 2.561], [0.733, 10.573, 5.426], [7.459, 9.584, 6.578], [9.426, 4.352, 2.468], [1.534, 4.545, 10.726], [10.292, 6.969, 9.989], [5.917, 6.246, 0.694], [6.422, 1.616, 9.456], [11.052, 1.268, 6.986], [10.92, 2.822, 9.271], [4.539, 1.933, 1.873], [4.388, 10.118, 7.111], [2.57, 3.115, 3.93], [5.286, 11.064, 3.224], [1.686, 7.338, 9.478], [8.881, 4.845, 8.097], [6.764, 4.498, 10.231], [3.275, 0.599, 5.332], [5.685, 4.965, 5.715], [2.15, 8.096, 6.421], [10.888, 5.339, 0.922], [6.246, 4.173, 2.722], [7.191, 2.682, 6.659], [4.312, 3.159, 10.523], [3.336, 6.06, 4.686], [7.833, 0.336, 4.654], [3.975, 8.281, 11.366]]}}, "structure_relaxed_by_dft": {"cubic_cell_side_angstrom": 11.539, "positions_angstrom": {"O": [[4.547, 0.261, 4.441], [7.835, 4.23, 2.491], [11.079, 10.546, 4.286], [0.313, 11.491, 6.679], [0.277, 3.692, 10.211], [0.177, 7.717, 9.838], [4.84, 2.221, 9.318], [4.826, 9.648, 11.053], [2.947, 2.208, 5.226], [9.196, 8.212, 9.753], [2.898, 4.683, 3.933], [3.282, 0.025, 10.376], [4.115, 7.046, 3.686], [1.922, 7.589, 7.912], [9.957, 3.273, 3.631], [10.023, 5.771, 8.993], [9.633, 0.809, 7.724], [0.888, 3.222, 3.979], [8.375, 3.754, 6.814], [5.391, 4.964, 1.596], [4.752, 0.312, 1.915], [7.937, 9.632, 8.152], [8.069, 0.764, 9.767], [6.063, 7.405, 1.866], [8.476, 6.195, 4.464], [7.441, 5.062, 8.889], [11.393, 1.212, 3.166], [5.731, 2.623, 2.72], [10.009, 3.91, 0.974], [10.321, 9.007, 7.565], [10.804, 2.015, 5.511], [0.933, 5.119, 0.623], [4.203, 5.559, 5.956], [1.99, 11.339, 4.744], [10.404, 5.663, 2.487], [5.824, 3.511, 6.396], [3.598, 8.284, 1.41], [10.384, 10.797, 1.836], [0.206, 2.346, 7.932], [5.892, 9.933, 6.535], [5.048, 9.478, 3.225], [7.504, 1.73, 5.331], [10.228, 6.455, 11.512], [6.845, 11.33, 3.512], [1.914, 5.76, 9.765], [7.059, 2.889, 10.365], [5.892, 4.807, 4.14], [4.923, 6.976, 11.173], [3.679, 0.018, 6.788], [4.64, 2.4, 0.372], [9.539, 3.468, 8.85], [6.642, 6.124, 6.26], [7.879, 8.163, 5.935], [10.515, 1.36, 9.989], [4.445, 10.001, 8.713], [3.11, 2.382, 2.599], [1.009, 9.097, 5.877], [2.751, 3.525, 10.726], [5.85, 0.084, 9.987], [9.211, 0.527, 3.758], [9.82, 10.578, 9.505], [3.55, 8.923, 6.418], [7.166, 5.583, 11.418], [2.701, 8.194, 10.396], [8.971, 6.155, 6.968], [8.202, 10.736, 5.729], [2.116, 6.879, 5.356], [5.119, 4.548, 10.302], [6.856, 1.66, 7.861]], "P": [[9.429, 0.531, 9.275], [11.134, 2.444, 4.078], [8.072, 6.598, 5.807], [9.386, 9.277, 8.645], [10.458, 11.396, 3.142], [4.507, 10.841, 10.064]], "Si": [[4.721, 8.04, 2.571], [0.73, 10.574, 5.41], [7.459, 9.58, 6.568], [9.416, 4.342, 2.463], [1.532, 4.543, 10.736], [10.29, 6.971, 9.981], [5.913, 6.238, 0.701], [6.428, 1.606, 9.452], [11.038, 1.279, 6.975], [10.911, 2.83, 9.273], [4.527, 1.924, 1.87], [4.39, 10.117, 7.111], [2.565, 3.119, 3.925], [5.287, 11.062, 3.222], [1.691, 7.334, 9.476], [8.872, 4.842, 8.095], [6.756, 4.496, 10.226], [3.28, 0.607, 5.334], [5.673, 4.951, 5.72], [2.147, 8.098, 6.42], [10.878, 5.339, 0.925], [6.236, 4.161, 2.728], [7.196, 2.665, 6.654], [4.303, 3.146, 10.516], [3.329, 6.059, 4.69], [7.844, 0.329, 4.637], [3.976, 8.279, 11.366]]}}, "run_times": ["melt and quench on the learned potential PET-MAD-S 1.6, 6 runs (102 atoms): 7,187 to 7,778 s each on 4 vCPUs (AMD EPYC).", "r²SCAN+rVV10 relaxation in VASP, 6 runs (102 atoms): 231 to 1,124 s each on 16 vCPUs (AMD EPYC, Intel Xeon).", "r²SCAN response to a field in VASP, 4 runs (102 atoms): 877 to 1,546 s each on 16 vCPUs (AMD EPYC, Intel Xeon).", "r²SCAN+rVV10 force constants in VASP, 4 runs (102 atoms): 403 to 863 s each on 16 vCPUs (AMD EPYC, Intel Xeon).", "r²SCAN+rVV10 elastic constants in VASP, 6 runs (102 atoms): 722 to 1,436 s each on 16 vCPUs (AMD EPYC, Intel Xeon).", "HSE06 levels in VASP, 4 runs (102 atoms): 115 to 156 s each on 16 vCPUs (AMD EPYC, Intel Xeon).", "r²SCAN optical spectrum in VASP, 4 runs (102 atoms): 301 to 840 s each on 16 vCPUs (AMD EPYC, Intel Xeon).", "r²SCAN response to a field in VASP (again, by damped steps, as the Born charges had missed their sum rule), 2 runs (102 atoms): 1,224 to 1,338 s each on 16 vCPUs (Intel Xeon)."]}